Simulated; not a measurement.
{"formula": "NaScSn2F8", "space_group": "P-1", "property": "refractive index and optical absorption", "method": {"name": "r²SCAN+rVV10 by independent particles, moved to HSE06's gap, without excitons, local fields, phonons or spin–orbit coupling", "program": "dft", "known_error": "In our tests on 54 crystals with direct gaps over 1.2 eV, it missed the refractive index measured below the gap by 3% on average, while Abbe numbers were about a quarter too high, and absorption near the edge was often only half the measured."}, "notes": ["The onsets rest on HSE06's gap, which is too narrow in such halides, and leave out excitons, which lower a real edge and so take back part of that error. In our tests on five, that gap lay from 1.5 eV under the measured edge of absorption to 0.3 above it.", "Coordinates of k are in the reciprocal axes of the conventional cell.", "The remaining notes are on the crystal's structure and ground state.", "The gap of a halide in r²SCAN+rVV10 is typically 25 to 35% too narrow, by our tests."], "caution": "The crystal's structure or ground state is in some doubt; see the notes after the results.", "structure": {"cell": {"a": 5.396, "b": 5.428, "c": 7.763, "alpha": 68.37, "beta": 65.52, "gamma": 77.71}, "sites": [["Na", "1a", 0, 0, 0], ["Sc", "1b", 0, 0, 0.5], ["Sn", "2i", 0.4185, 0.4718, 0.8008], ["F", "2i", 0.3477, 0.2038, 0.358], ["F", "2i", 0.0729, -0.1342, 0.7517], ["F", "2i", 0.2337, 0.6826, 0.4292], ["F", "2i", 0.3033, 0.6691, 0.0451]], "relaxed_in": "r²SCAN+rVV10", "starting_structure": "a calculated one from the Alexandria database"}, "values": {"refractive_index_at_long_wavelengths": 1.64, "electronic_permittivity": 2.68, "refractive_index_at_589_nm": 1.67, "refractive_index_at_589_nm_by_polarisation": {"at 27° from a": 1.63, "at 40° from c": 1.68, "at 57° from c": 1.69}, "birefringence_at_long_wavelengths": 0.05, "birefringence_at_589_nm": 0.057, "abbe_number": 31, "onset_of_direct_absorption_at_1_per_μm_eV": 5.57, "onset_above_band_gap_eV": 0.35, "onset_of_direct_absorption_at_10_per_μm_eV": 5.7, "direct_absorption_at_589_nm_per_μm": 0, "efficiency_of_an_ideal_solar_cell_0.5_μm_thick_by_direct_absorption_percent": 0.0}, "ground_state": {"method": "r²SCAN+rVV10", "program": "dft", "energy_above_hull_meV_per_atom": 50, "magnetic_order": "none"}, "notes_on_the_results": {"notes": ["Every transition is moved up by 0.79 eV, which makes the least direct gap 5.41 eV, as in HSE06. The band gap in HSE06 is 5.22 eV, and without phonons nothing is absorbed between the two.", "The transition across r²SCAN+rVV10's least direct gap, at the zone-boundary point k = (0, 0.5, 0), is forbidden or nearly so: its Kane energy 2|p|²/m is under 0.01 eV. The first transition at that point whose mean Kane energy is 1 eV or more lies 0.50 eV higher.", "Some polarisation reaches 1 per μm at 5.51 eV, and at 5.65 eV all of them do, a spread of 0.14 eV. The first polarisation lies nearly perpendicular to the ac plane and the last at 22° from a, 77° apart.", "Up to 12 eV, the mean ε₂, smoothed by 0.1 eV, has peaks of 3.6 at 6.3 eV and 3.3 at 9.1 eV.", "The remaining notes are on the crystal's structure and ground state.", "The crystal's relaxation moved far from the starting structure.", "The crystal's strongest bonds, judged by their lengths, formed layers before its relaxation, and now form a three-dimensional network."]}, "run_times": {"this_property": ["HSE06 single point with band energies (12 atoms, 36 k-points, bands at 6 k-points): 17 s on 16 vCPUs (Intel Xeon).", "r²SCAN+rVV10 single point with independent-particle optics (12 atoms, 96 k-points, 97 bands, k·p interpolation between the k-points): 27 s on 16 vCPUs (Intel Xeon).", "r²SCAN+rVV10 single point with independent-particle optics (12 atoms, 96 k-points, 1 k-point for the optics, 30 empty bands): 14 s on 16 vCPUs (Intel Xeon).", "Together these used 15 vCPU-minutes."]}}